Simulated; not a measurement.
{"formula": "KNiPuS3", "space_group": "Cmcm", "property": "effective masses", "method": {"name": "r²SCAN without spin–orbit coupling or phonons, as the bare bands' conductivity masses, averaged over each edge's carriers at 300 K", "program": "The DFT code and BoltzTraP2 26.3.1", "known_error": "Our tests don't cover masses that fail their checks, or that are from a gap under 0.1 eV."}, "notes": ["Carrier masses, by BoltzTraP2 on the DFT code's bands in r²SCAN without spin–orbit coupling, whose gap is 0.09 eV. They are averaged over the carriers in all of a band edge's valleys at 300 K, with one relaxation time. The figures in these notes are only a guide, and aren't given as values.", "Values are capped at 50 mₑ. A heavier mass is only rough, and the interpolation's noise can make it far too light.", "In reality an actinide's 5f bands are much changed by spin–orbit coupling and by correlation, which are left out, so the figures for any edge that is made of them are only a rough guide.", "The remaining notes are on the crystal's structure and ground state.", "A partly filled 5f shell has several states in r²SCAN, and a calculation can end in one that is up to 0.1 eV per atom above the lowest, with another gap and another ranking of the magnetic orders.", "r²SCAN puts the filled 5f levels of plutonium too high and the empty ones too low, so the real gap may be much wider than r²SCAN's.", "r²SCAN can choose the wrong magnetic order, or give one to a crystal that really has none."], "caution": "Some of these results are doubtful; see the notes after them.", "values": {"electron_mass_mₑ": null, "hole_mass_mₑ": null}, "structure": {"cell": {"a": 3.969, "b": 13.761, "c": 10.358}, "sites": [["K", "4c", 0, 0.2591, 0.25], ["Ni", "4c", 0, 0.5339, 0.25], ["Pu", "4a", 0, 0, 0], ["S", "4c", 0, 0.9459, 0.25], ["S", "8f", 0, 0.376, 0.568]], "relaxed_in": "r²SCAN", "starting_structure": "a calculated one from the Open Quantum Materials Database"}, "ground_state": {"method": "r²SCAN", "program": "dft", "energy_above_hull_meV_per_atom": 4, "magnetic_order": "antiferromagnetic", "kind_of_order_is_decided_in_this_method": false}, "notes_on_the_results": {"notes": ["Electrons: 2.19 mₑ along a, 4.81 along c and over 1400 along b, with a harmonic mean of 4.50. Their density-of-states mass, with all bands and valleys, is 4.90 mₑ. At the edge's own wavevector, the next band of its spin lies 0.09 eV higher. Among the states within 0.1 eV of the edge, that vertical distance falls to zero.", "Holes: 1.87 mₑ along a, 2.95 along c and over 1700 along b, with a harmonic mean of 3.44. Their density-of-states mass, with all bands and valleys, is 6.96 mₑ. At the edge's own wavevector, the next band of its spin lies 0.01 eV lower. Among the states within 0.1 eV of the edge, that vertical distance falls to zero.", "The magnetic cell is twice as large as the crystal's primitive cell. That folds the bands, so the next band can be the same one, brought from another wavevector.", "With a gap under 0.1 eV the masses are unsure, since a slight error in the levels could close it, or change a light mass greatly.", "The remaining notes are on the crystal's structure and ground state.", "The ground state's moments on plutonium are the spins alone, without the orbital moments that spin–orbit coupling brings. The real moments on plutonium, and their order, may be quite different, or they may vanish.", "The magnetic order is undecided, since the lowest states are too close to rank with confidence."]}, "run_times": {"this_property": ["r²SCAN single point with band energies, 7 runs (24 atoms, 160 k-points, spin-polarised): from 94 s (bands at 2 k-points) to 7.4 min (bands at 243 k-points) on 16 vCPUs, summing to 26 min.", "BoltzTraP2, band interpolation and Boltzmann transport (24 atoms, 24 bands, 448 irreducible k-points): 13 s on 4 vCPUs (AMD EPYC).", "Together these used 6.8 vCPU-hours."]}}